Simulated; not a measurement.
{"formula": "NaMn3(HPO4)2(PO4)", "space_group": "C2/c", "property": "dielectric response", "method": {"name": "r²SCAN+U (U = 1.7 eV on Mn) finite displacements for the vibrations and the Born charges, by forces and Berry phases, and HSE06 perturbation theory for the electronic permittivity, at 0 K, in its magnetic order", "program": "dft", "known_error": "In our tests of this method on magnetic insulators in which HSE06 gave a value, most of them with a U, the electronic permittivity was typically 5% from the measured one (12 crystals, whose mean errors reached 10%), and the static one typically 7% (15, many measured at room temperature, whose mean errors reached 21%), but no tested crystal was molecular or hydrogen-bonded."}, "notes": ["Perturbation theory here doesn't take r²SCAN with spin, so the electronic permittivity is HSE06's, on the same structure.", "Any group that turns in the real crystal, and would add to the static permittivity, is held here in one orientation.", "The indices and the reflectance, at normal incidence, hold well below the gap and above the vibrations, and the polarisability is by Clausius and Mossotti's relation. A single permittivity is a mean over directions, and the single index and the reflectance follow from the mean electronic permittivity. The principal indices are listed lowest first, and the birefringence is their spread.", "Tensors have x along a and y in the plane of a and b, and a Born tensor is that of the atom at its site's listed position, with a row for each direction of the field. An element's sites are numbered in the structure's order.", "The listed frequencies are harmonic, at Γ and transverse, with each degenerate set given once. Stability away from Γ wasn't calculated.", "The remaining notes are on the crystal's structure and ground state.", "In our tests on oxides of divalent Mn or Ni, the gap in r²SCAN with a U was mostly too narrow, by up to 1.8 eV.", "r²SCAN+U can choose the wrong magnetic order, or give one to a crystal that really has none."], "caution": "Some of these results are doubtful; see the notes after them.", "structure": {"cell": {"a": 12.191, "b": 12.395, "c": 6.662, "beta": 114.63}, "sites": [["Na", "4e", 0, 0.0498, 0.25], ["Mn", "4e", 0, 0.7189, 0.25], ["Mn", "8f", 0.2145, 0.1618, 0.6337], ["H", "8f", 0.1242, 0.4921, 0.812], ["P", "4e", 0, 0.3192, 0.25], ["P", "8f", 0.2121, 0.1093, 0.1099], ["O", "8f", 0.0374, 0.2466, 0.4581], ["O", "8f", 0.1048, 0.3924, 0.2621], ["O", "8f", 0.1492, 0.0012, 0.0918], ["O", "8f", 0.1502, 0.4119, 0.8475], ["O", "8f", 0.1539, 0.1726, 0.8933], ["O", "8f", 0.212, 0.1751, 0.3026]], "relaxed_in": "r²SCAN+U (U = 1.7 eV on Mn)", "starting_structure": "a calculated one from the Materials Project"}, "values": {"static_permittivity": 9.08, "electronic_permittivity": 2.77, "ionic_permittivity": 6.31, "refractive_index": 1.66, "principal_refractive_indices": [1.647, 1.658, 1.688], "birefringence": 0.041, "reflectance_below_the_gap": 0.062, "electronic_polarisability_Å3_per_formula_unit": 20.3, "static_permittivity_tensor": [[7.92, 0, 0.12], [0, 11.6, 0], [0.12, 0, 7.74]], "electronic_permittivity_tensor": [[2.73, 0, -0.02], [0, 2.85, 0], [-0.02, 0, 2.73]], "born_charges_e": [{"site": "Na", "mean": 1.15, "tensor": [[1.27, 0, 0.09], [0, 1.13, 0], [0.05, 0, 1.04]]}, {"site": "Mn1", "mean": 2.5, "tensor": [[2.79, 0, -0.02], [0, 2.11, 0], [0.01, 0, 2.58]]}, {"site": "Mn2", "mean": 2.42, "tensor": [[2.4, -0.25, -0.14], [0.03, 2.5, -0.01], [-0.14, -0.02, 2.36]]}, {"site": "H", "mean": 0.95, "tensor": [[0.41, -0.64, 0.12], [-0.37, 2.08, -0.35], [0.06, -0.33, 0.36]]}, {"site": "P1", "mean": 3.62, "tensor": [[3.79, 0, 0.14], [0, 3.32, 0], [0.18, 0, 3.73]]}, {"site": "P2", "mean": 3.52, "tensor": [[3.13, -0.25, -0.1], [-0.02, 3.72, 0.08], [-0.1, -0.03, 3.7]]}, {"site": "O1", "mean": -1.81, "tensor": [[-1.55, 0.17, 0.06], [0.09, -1.52, 0.6], [0.1, 0.59, -2.36]]}, {"site": "O2", "mean": -1.83, "tensor": [[-2.24, -0.71, -0.24], [-0.55, -2.14, -0.17], [-0.29, -0.2, -1.11]]}, {"site": "O3", "mean": -1.67, "tensor": [[-1.33, -0.26, -0.02], [-0.31, -2.51, -0.07], [-0.01, -0.02, -1.17]]}, {"site": "O4", "mean": -1.68, "tensor": [[-2.04, 0.39, -0.29], [0.33, -2.0, 0.16], [-0.28, 0.15, -1.0]]}, {"site": "O5", "mean": -1.78, "tensor": [[-1.4, 0.26, 0.05], [0.18, -1.62, 0.6], [0.1, 0.63, -2.33]]}, {"site": "O6", "mean": -1.75, "tensor": [[-1.31, 0.24, 0.46], [0.11, -1.8, -0.57], [0.43, -0.55, -2.13]]}], "infrared_active_frequencies_cm-1": [80, 105, 106, 122, 128, 141, 143, 152, 165, 168, 180, 181, 187, 201, 206, 217, 221, 223, 239, 246, 263, 264, 268, 282, 297, 308, 345, 390, 392, 421, 452, 465, 476, 522, 536, 539, 547, 561, 565, 570, 600, 607, 859, 872, 901, 928, 945, 959, 974, 992, 1037, 1042, 1056, 1085, 1095, 1109, 1406, 1439, 2317, 2409], "permittivity_that_each_adds": [0.88, 0.0, 0.01, 0.17, 0.09, 0.09, 0.27, 0.36, 0.03, 0.17, 0.71, 0.12, 0.35, 0.04, 0.27, 0.08, 0.01, 0.03, 0.32, 0.11, 0.21, 0.28, 0.12, 0.03, 0.2, 0.11, 0.01, 0.0, 0.0, 0.0, 0.11, 0.05, 0.02, 0.04, 0.02, 0.01, 0.09, 0.04, 0.03, 0.01, 0.01, 0.0, 0.1, 0.01, 0.01, 0.02, 0.0, 0.13, 0.09, 0.08, 0.06, 0.0, 0.08, 0.02, 0.03, 0.04, 0.01, 0.0, 0.01, 0.11], "other_optical_frequencies_cm-1": [79, 105, 109, 114, 118, 118, 132, 138, 144, 154, 156, 169, 170, 176, 178, 182, 198, 218, 219, 226, 233, 235, 258, 270, 276, 282, 283, 312, 314, 352, 385, 399, 421, 441, 446, 468, 529, 541, 541, 556, 562, 569, 572, 607, 609, 858, 872, 896, 933, 957, 961, 976, 984, 1017, 1044, 1080, 1081, 1109, 1140, 1405, 1444, 2357, 2358], "highest_polar_longitudinal_frequency_cm-1": 2550}, "ground_state": {"method": "r²SCAN+U", "program": "dft", "energy_above_hull_meV_per_atom": 0, "magnetic_order": "antiferromagnetic", "kind_of_order_is_decided_in_this_method": false}, "notes_on_the_results": {"notes": ["Of the 6.31 that the ions add to the mean permittivity, 0.88 comes from the vibration at 80 cm⁻¹ (kinetic energy 78% Na and 11% Mn) and 0.71 from that at 180 cm⁻¹ (45% O, 41% Mn and 10% P). The polar vibrations' mean frequency, weighted by what each adds and taken over inverse squares, is 155 cm⁻¹.", "The lowest optical vibration's kinetic energy is 84% Na, and the highest one's 92% H.", "A proton lies in a short hydrogen bond, which harmonic vibrations describe poorly.", "The structure's symmetry forbids piezoelectricity.", "For comparison, the crystal was relaxed again and calculated wholly in PBEsol, with a U of 3.9 eV on Mn. Its volume there is the same. Its gap on the k-mesh is then 3.61 eV. That gives a mean electronic permittivity of 3.02 and a static one of 11.0, with the lowest vibration at 58 cm⁻¹. That relaxation, and any run in PBEsol with phonons or Berry phases, count in this record's times, but not in its values.", "The remaining notes are on the crystal's structure and ground state.", "The magnetic order is undecided, since the lowest states are too close to rank with confidence.", "The gap depends on the order: in r²SCAN+U and on the same k-points, another state, with a net moment of 5.0 μB per formula unit, has a gap that is 0.06 eV wider."]}, "run_times": {"this_property": ["r²SCAN+U finite-difference Γ-point phonons with their ground state (42 atoms, 24 k-points, spin-polarised): 86 min on 16 vCPUs (Intel Xeon).", "r²SCAN+U single point with Berry-phase polarisation, 64 runs (42 atoms, 36 k-points, spin-polarised): 18 to 93 s each on 16 vCPUs, summing to 57 min.", "HSE06 single point (42 atoms, 12 k-points, spin-polarised): 2.9 min on 16 vCPUs (Intel Xeon).", "HSE06 DFPT permittivity and Born charges with their ground state (42 atoms, 12 k-points, further k-points of its own for the field's response, spin-polarised): 15 min on 32 vCPUs (Intel Xeon).", "PBEsol+U single point, 2 runs (42 atoms, spin-polarised): 25 s (24 k-points) and 84 s (90 k-points) on 16 vCPUs (Intel Xeon).", "PBEsol+U relaxation (42 atoms, 24 k-points, spin-polarised, 7 steps): 59 s on 16 vCPUs (Intel Xeon).", "PBEsol+U single point with band energies, 3 runs (42 atoms, 90 k-points, spin-polarised): from 33 s (bands at 21 k-points) to 1.9 min (bands at 11 k-points) on 16 vCPUs, summing to 3.2 min.", "PBEsol+U DFPT Γ-point phonons, permittivity and Born charges with their ground state (42 atoms, 24 k-points, further k-points of its own for the field's response, spin-polarised): 3.9 min on 16 vCPUs (AMD EPYC).", "Together these used 49 vCPU-hours."]}}